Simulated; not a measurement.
{"material": "amorphous HfO₂", "defect": "Ir in place of Hf", "method": "These results are calculated by density functional theory, in the hybrid HSE06 unless a key names another functional. The film is modelled by 6 periodic cells, with no surface, which were chosen from 12 for a low energy and a wide gap. First the learned potential PET-MAD-S 1.6 quenched them from the melt at about 70 K/ps, with springs to keep hot anions from pairing. r²SCAN then aged each by keeping whichever of over 100 local disturbances lowered it, and r²SCAN+rVV10 relaxed it to zero stress. Plain r²SCAN then relaxed its atoms once more. Each site is a random Hf atom of a cell. The film only relaxes about the defect, and isn't melted or annealed with it, so an impurity that was there during growth may be bonded otherwise. Our plane-wave PAW DFT code relaxed each charge at fixed volume and spin, first in r²SCAN (500 eV) from distorted starts and from the neighbouring charges' structures, and then in HSE06 (450 eV) from the best of those, at Γ. Spin–orbit coupling and zero-point motion are left out. Charged cells have Kumagai and Oba's correction, and vertical levels that of Gake et al., both in our own code, with the film's dielectric constants from perturbation theory in r²SCAN, at Γ in one to three of its cells.", "known_error": "In our tests, mostly on vacancies, H and main-group guests in oxides and nitrides, a site's thermodynamic level in HSE06 moved by 0.05 eV in VASP at the same structures (root mean square), by 0.2 in a cell four times as large, and by 0.2 with 60% more starts, which moved a mean of six sites by 0.1. Most hardly moved, and a few by 1 eV or more. Those starts moved HSE06's vertical levels by 0.4 eV, and formation energies in both HSE06 and r²SCAN by 0.2, apart from two sites in Si₃N₄. Where we compared them, HSE06's gaps of such cells lay from about 1.5 eV under measured ones (SiO₂ and AlN) to about 1 over (Nb₂O₅), so whether a level near an edge is in a real film's gap isn't settled.", "check_against_measurements": "In HSE06, eleven vertical levels in amorphous oxides were 0.9 eV from measured absorption, photoemission and detrapping energies (root mean square), which misses our bar of 0.6, though an absorption also has the attraction that these leave out. The error in a change was 1.2 eV, against 2.1 for predicting none. HSE06's thermodynamic levels in two silicate glasses failed against redox potentials in melts: under 80% of pairs were in order, and changes were worse than predicting none. A melt compensates each charge and these cells don't, and the errors follow the defect's charge, by about 1 eV for each unit.", "definitions": "A level is the Fermi level at which two relaxed charges are equal in energy, whatever barrier lies between them. A vertical level keeps the atoms of its first charge, and has no attraction between electron and hole. Each method's edges are its own highest filled and lowest empty levels of the same cell with nothing added. They can be tail states, and they and the film's own traps can lie on the miscoordinated atoms that a fast quench leaves. U is the level at which a charge gains an electron less that at which it loses one. It is given only at sites where every carrier is on or beside the defect, and the spin on the Ir changes in both steps with no bond between anions made or broken, so its mean needn't be the difference of the mean levels. A carrier counts as spread if under about half of it lies in a sphere of 15 atoms' volume. So small a cell can't hold a shallow, hydrogen-like state. A state with no unpaired electron is spin-restricted. Each method has its own state of each charge, which is the lowest that it found, except that one with a spread carrier has to be 0.7 eV lower to count, and one with a carrier trapped elsewhere 0.5 eV. Charges that weren't tried can be lower, as the film itself can trap further carriers. A bond is any contact within 0.45 Å of the covalent radii's sum that no third atom bridges at over 80°. Formation energies have the Fermi level at the method's own valence edge, and exchange atoms with fcc Ir and hcp Hf. They leave out what the glass itself gained, where undoing the defect shows a gain. If the Ir held all the change, its formal valence would be the charge plus 4.", "charges_tried": ["+1", "0", "−1", "−2", "−3"], "sites": 6, "levels": [{"charges": "+1/0", "above_valence_edge_in_hse06_ev": {"mean": 1.74, "standard_deviation": 0.15, "sites": 6}, "below_conduction_edge_in_hse06_ev": {"mean": 3.88, "standard_deviation": 0.2, "sites": 6}, "above_valence_edge_by_site_in_hse06_ev": [1.62, 1.79, 1.93, 1.87, 1.56, 1.67], "above_valence_edge_in_r2scan_ev": {"mean": 1.16, "standard_deviation": 0.14, "sites": 6}}, {"charges": "0/−1", "above_valence_edge_in_hse06_ev": {"mean": 2.47, "standard_deviation": 0.26, "sites": 6}, "below_conduction_edge_in_hse06_ev": {"mean": 3.14, "standard_deviation": 0.25, "sites": 6}, "above_valence_edge_by_site_in_hse06_ev": [2.79, 2.38, 2.78, 2.46, 2.26, 2.17], "above_valence_edge_in_r2scan_ev": {"mean": 1.84, "standard_deviation": 0.25, "sites": 6}}, {"charges": "−1/−2", "above_valence_edge_in_hse06_ev": {"mean": 3.78, "standard_deviation": 0.75, "sites": 6}, "below_conduction_edge_in_hse06_ev": {"mean": 1.84, "standard_deviation": 0.67, "sites": 6}, "above_valence_edge_by_site_in_hse06_ev": [4.07, 3.4, 4.64, 3.0, 4.56, 2.98], "above_valence_edge_in_r2scan_ev": {"mean": 2.93, "standard_deviation": 0.71, "sites": 6}}, {"charges": "−2/−3", "above_valence_edge_in_hse06_ev": {"mean": 3.7, "standard_deviation": 0.38, "sites": 6}, "below_conduction_edge_in_hse06_ev": {"mean": 1.91, "standard_deviation": 0.27, "sites": 6}, "above_valence_edge_by_site_in_hse06_ev": [3.6, 3.32, 4.32, 3.41, 3.95, 3.61], "above_valence_edge_in_r2scan_ev": {"mean": 2.84, "standard_deviation": 0.3, "sites": 6}}, {"charges": "−1/−3", "above_valence_edge_in_hse06_ev": {"mean": 3.74, "standard_deviation": 0.54, "sites": 6}, "below_conduction_edge_in_hse06_ev": {"mean": 1.88, "standard_deviation": 0.45, "sites": 6}, "above_valence_edge_by_site_in_hse06_ev": [3.84, 3.36, 4.48, 3.2, 4.25, 3.3], "above_valence_edge_in_r2scan_ev": {"mean": 2.89, "standard_deviation": 0.48, "sites": 6}}], "vertical_levels": [{"from_charge": "+1", "to_charge": "0", "above_valence_edge_in_hse06_ev": {"mean": 3.05, "standard_deviation": 0.51, "sites": 6}, "below_conduction_edge_in_hse06_ev": {"mean": 2.57, "standard_deviation": 0.6, "sites": 6}, "above_valence_edge_by_site_in_hse06_ev": [2.65, 3.99, 2.88, 3.13, 3.06, 2.57]}, {"from_charge": "0", "to_charge": "+1", "above_valence_edge_in_hse06_ev": {"mean": 0.75, "standard_deviation": 0.15, "sites": 6}, "below_conduction_edge_in_hse06_ev": {"mean": 4.87, "standard_deviation": 0.12, "sites": 6}, "above_valence_edge_by_site_in_hse06_ev": [0.75, 0.64, 1.03, 0.67, 0.65, 0.77]}, {"from_charge": "0", "to_charge": "−1", "above_valence_edge_in_hse06_ev": {"mean": 3.56, "standard_deviation": 0.22, "sites": 6}, "below_conduction_edge_in_hse06_ev": {"mean": 2.06, "standard_deviation": 0.23, "sites": 6}, "above_valence_edge_by_site_in_hse06_ev": [3.73, 3.44, 3.78, 3.43, 3.23, 3.72]}, {"from_charge": "−1", "to_charge": "0", "above_valence_edge_in_hse06_ev": {"mean": 1.44, "standard_deviation": 0.32, "sites": 6}, "below_conduction_edge_in_hse06_ev": {"mean": 4.17, "standard_deviation": 0.28, "sites": 6}, "above_valence_edge_by_site_in_hse06_ev": [1.84, 1.37, 1.79, 1.02, 1.38, 1.26]}, {"from_charge": "−1", "to_charge": "−2", "above_valence_edge_in_hse06_ev": {"mean": 5.15, "standard_deviation": 0.77, "sites": 4}, "below_conduction_edge_in_hse06_ev": {"mean": 0.43, "standard_deviation": 0.77, "sites": 4}, "above_valence_edge_by_site_in_hse06_ev": [null, 5.66, null, 4.51, 5.96, 4.46], "notes_on_hse06": ["At 2 of the 6 sites there is no value, as a carrier lay away from the defect, the orbital nearest the gap wasn't the defect's, the changed state wasn't found on it, or a calculation failed. The mean leaves such sites out.", "At 2 of the 6 sites it lies within the conduction band."]}, {"from_charge": "−2", "to_charge": "−1", "above_valence_edge_in_hse06_ev": {"mean": 2.11, "standard_deviation": 0.41, "sites": 6}, "below_conduction_edge_in_hse06_ev": {"mean": 3.5, "standard_deviation": 0.32, "sites": 6}, "above_valence_edge_by_site_in_hse06_ev": [2.03, 1.75, 2.51, 1.68, 2.71, 1.99]}, {"from_charge": "−2", "to_charge": "−3", "above_valence_edge_in_hse06_ev": {"mean": 5.03, "standard_deviation": 0.6, "sites": 5}, "below_conduction_edge_in_hse06_ev": {"mean": 0.57, "standard_deviation": 0.51, "sites": 5}, "above_valence_edge_by_site_in_hse06_ev": [5.03, 4.74, 6.02, 4.43, null, 4.94], "notes_on_hse06": ["At 1 of the 6 sites it lies within the conduction band.", "At 1 of the 6 sites there is no value, as a carrier lay away from the defect, the orbital nearest the gap wasn't the defect's, the changed state wasn't found on it, or a calculation failed. The mean leaves such sites out."]}, {"from_charge": "−3", "to_charge": "−2", "above_valence_edge_in_hse06_ev": {"mean": 2.45, "standard_deviation": 0.39, "sites": 6}, "below_conduction_edge_in_hse06_ev": {"mean": 3.17, "standard_deviation": 0.34, "sites": 6}, "above_valence_edge_by_site_in_hse06_ev": [2.21, 2.18, 3.15, 2.33, 2.18, 2.62]}], "u_by_charge_in_hse06_ev": {"0": {"mean": 0.73, "standard_deviation": 0.25, "sites": 6}, "−1": {"mean": 1.3, "standard_deviation": 0.66, "sites": 6}, "−2": {"mean": -0.07, "standard_deviation": 0.5, "sites": 6}}, "states_in_hse06": [{"charge": "+1", "sites_by_where_its_carriers_lie": {"on or beside the defect": 6}, "sites_where_it_is_the_lowest_of_the_charges_tried_somewhere_in_the_gap": 6, "sites_by_unpaired_electrons": {"0": 3, "2": 3}, "sites_by_element_with_most_spin": {"Ir": 3}, "spin_on_the_added_Ir_where_the_state_has_unpaired_electrons": {"mean": 1.11, "standard_deviation": 0.07, "sites": 3}, "bonds_of_the_added_Ir": {"O": {"mean_number": 6.2, "mean_length_angstrom": 1.99}}, "formation_energy_in_r2scan_ev": {"mean": 8.87, "standard_deviation": 0.27, "sites": 6}}, {"charge": "0", "sites_by_where_its_carriers_lie": {"on or beside the defect": 6}, "sites_where_it_is_the_lowest_of_the_charges_tried_somewhere_in_the_gap": 6, "sites_by_unpaired_electrons": {"1": 6}, "sites_by_element_with_most_spin": {"Ir": 6}, "spin_on_the_added_Ir_where_the_state_has_unpaired_electrons": {"mean": 0.67, "standard_deviation": 0.01, "sites": 6}, "bonds_of_the_added_Ir": {"O": {"mean_number": 6.0, "mean_length_angstrom": 2.02}}, "formation_energy_in_r2scan_ev": {"mean": 10.04, "standard_deviation": 0.26, "sites": 6}}, {"charge": "−1", "sites_by_where_its_carriers_lie": {"on or beside the defect": 6}, "sites_where_it_is_the_lowest_of_the_charges_tried_somewhere_in_the_gap": 6, "sites_by_unpaired_electrons": {"0": 6}, "bonds_of_the_added_Ir": {"O": {"mean_number": 5.7, "mean_length_angstrom": 2.06}}, "formation_energy_in_r2scan_ev": {"mean": 11.87, "standard_deviation": 0.27, "sites": 6}}, {"charge": "−2", "sites_by_where_its_carriers_lie": {"on or beside the defect": 6}, "sites_where_it_is_the_lowest_of_the_charges_tried_somewhere_in_the_gap": 2, "sites_by_unpaired_electrons": {"1": 6}, "sites_by_element_with_most_spin": {"Ir": 6}, "spin_on_the_added_Ir_where_the_state_has_unpaired_electrons": {"mean": 0.78, "standard_deviation": 0.02, "sites": 6}, "bonds_of_the_added_Ir": {"O": {"mean_number": 4.5, "mean_length_angstrom": 2.08}}, "formation_energy_in_r2scan_ev": {"mean": 14.8, "standard_deviation": 0.89, "sites": 6}}, {"charge": "−3", "sites_by_where_its_carriers_lie": {"on or beside the defect": 6}, "sites_where_it_is_the_lowest_of_the_charges_tried_somewhere_in_the_gap": 6, "sites_by_unpaired_electrons": {"0": 6}, "bonds_of_the_added_Ir": {"O": {"mean_number": 4.2, "mean_length_angstrom": 2.08}, "Hf": {"mean_number": 0.5, "mean_length_angstrom": 2.88}}, "formation_energy_in_r2scan_ev": {"mean": 17.65, "standard_deviation": 1.14, "sites": 6}}], "film": {"cells": 6, "atoms_in_a_cell": {"Hf": 36, "O": 72}, "atoms_of_all_its_cells_by_number_of_bonds_in_r2scan": {"Hf": {"5": 4, "6": 77, "7": 113, "8": 20, "9": 2}, "O": {"2": 9, "3": 265, "4": 152, "5": 6}}, "density_in_r2scan_rvv10_g_per_cm3": 9.64, "static_dielectric_constant_in_r2scan": 19.14, "electronic_dielectric_constant_in_r2scan": 4.52, "gap_in_hse06_ev": 5.62, "gap_in_r2scan_ev": 4.49, "cells_found_to_trap_one_hole_stably_with_nothing_added_in_hse06": "6 of 6", "level_of_that_hole_above_valence_edge_in_hse06_ev": {"mean": 1.0, "standard_deviation": 0.14, "sites": 6}, "cells_found_to_trap_one_electron_stably_with_nothing_added_in_hse06": "5 of 5", "level_of_that_electron_above_valence_edge_in_hse06_ev": {"mean": 5.04, "standard_deviation": 0.13, "sites": 5}}, "run_times": ["a batch of r²SCAN relaxations in our DFT code, 130 runs (108 atoms): 16 to 777 s each on 16 vCPUs (AMD EPYC, Intel Xeon).", "a batch of HSE06 relaxations in our DFT code, 44 runs (108 atoms): 48 to 943 s each on 16 vCPUs (AMD EPYC).", "a batch of HSE06 single points in our DFT code, 6 runs (108 atoms): 781 to 1,922 s each on 16 vCPUs (AMD EPYC, Intel Xeon)."]}